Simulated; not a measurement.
{"series": "Wet etching by water, with 1 further water molecule: Si–OSiH₃, with OH or F on the centre", "what_changes": "the number of F groups on the centre", "about": "These values are gathered from the members' own records, and the series may have further members that aren't given here. A pair of members is compared in the methods that have both. The methods disagree on it if two put it in opposite orders, each by more than any stated margin, and it's otherwise too close to tell if one is within that margin. Signs are counted likewise. A percentage is null where the mean size is within the margin. Agreement between methods doesn't show that they're right.", "quantities": [{"quantity": "the free-energy barrier at 25 °C, in kJ/mol, as the largest rise from the separate reactants, their complex or an intermediate", "methods_and_checks": ["Each cluster is a free molecule, whose name gives the bond that breaks after a dash, or as atoms 1 and 2 of its SMILES, and one step's rate isn't a film's etch rate. The functionals' values are def2-TZVPD single points by PySCF 2.15.1, in SMD water unless another continuum is named, on B3LYP-D4's structures, which a learned potential proposed, and with B3LYP-D4's vibrations. Any CCSD(T) is Psi4 1.11's DLPNO, with MP2's correction to the basis limit and ωB97M-V's solvation. The separate reactants are the cluster alone, and the etchant with its waters, each at 1 mol/L but for water, which is pure. Every method's barrier is along the path whose top is the lowest found by ωB97M-V, though it may start from a minimum beside that path, and every method's highest free energy is on that same path, which needn't be the lowest by the other methods. These calculations missed their check against measurements. ωB97M-V's barriers are 13 kJ/mol (17%) off on average for molecules in water, and order 49 of 53 clearly different pairs rightly, but its differences are about as far off as the measured ones are large. Against films' etch rates it's 27 kJ/mol (30%) off for Si, Ge and their compounds, and 44 (54%) too low for metals' oxides. It orders only 24 of 35 clear pairs of films rightly, and wrongly makes nitride faster than silica in dilute HF, and Ge slower than Si in H₂O₂."], "members": [{"member": "Si(OH)₃–OSiH₃", "note": "Associative.", "ωB97M-V": 112.5, "PBE0-D3(BJ)": 109.2, "r²SCAN-D4": 100.1, "LC-ωPBE-D3(BJ)": 112.3, "CCSD(T)": 121.7, "ωB97M-V in C-PCM": 117.2}, {"member": "Si(OH)₂F–OSiH₃", "note": "Associative. Its record lists a doubt.", "ωB97M-V": 80.7, "PBE0-D3(BJ)": 78.6, "r²SCAN-D4": 69.3, "LC-ωPBE-D3(BJ)": 80.1, "CCSD(T)": 91.4, "ωB97M-V in C-PCM": 86.7}, {"member": "Si(OH)F₂–OSiH₃", "note": "Associative.", "ωB97M-V": 63.6, "PBE0-D3(BJ)": 66.8, "r²SCAN-D4": 57.5, "LC-ωPBE-D3(BJ)": 65.5, "CCSD(T)": 76.1, "ωB97M-V in C-PCM": 79.1}, {"member": "SiF₃–OSiH₃", "note": "Associative.", "ωB97M-V": 53.3, "PBE0-D3(BJ)": 52.2, "r²SCAN-D4": 43.6, "LC-ωPBE-D3(BJ)": 52.3, "CCSD(T)": 66.1, "ωB97M-V in C-PCM": 62.1}], "agreement": {"margin": 4.0, "all methods": {"on_each_member's_sign": {"agree": 4, "disagree": 0}, "on_each_pair's_order": {"agree": 6, "disagree": 0}}, "PBE0-D3(BJ) against ωB97M-V": {"on_each_member's_sign": {"agree": 4, "disagree": 0}, "on_each_pair's_order": {"agree": 6, "disagree": 0}, "mean_difference": -0.825, "mean_absolute_difference_as_percent_of_the_mean_size": 3.1, "mean_absolute_difference_in_changes_between_members_as_percent_of_their_mean_size": 10.5}, "r²SCAN-D4 against ωB97M-V": {"on_each_member's_sign": {"agree": 4, "disagree": 0}, "on_each_pair's_order": {"agree": 6, "disagree": 0}, "mean_difference": -9.9, "mean_absolute_difference_as_percent_of_the_mean_size": 12.8, "mean_absolute_difference_in_changes_between_members_as_percent_of_their_mean_size": 10.6}, "LC-ωPBE-D3(BJ) against ωB97M-V": {"on_each_member's_sign": {"agree": 4, "disagree": 0}, "on_each_pair's_order": {"agree": 6, "disagree": 0}, "mean_difference": 0.025, "mean_absolute_difference_as_percent_of_the_mean_size": 1.2, "mean_absolute_difference_in_changes_between_members_as_percent_of_their_mean_size": 4.7}, "CCSD(T) against ωB97M-V": {"on_each_member's_sign": {"agree": 4, "disagree": 0}, "on_each_pair's_order": {"agree": 6, "disagree": 0}, "mean_difference": 11.3, "mean_absolute_difference_as_percent_of_the_mean_size": 14.6, "mean_absolute_difference_in_changes_between_members_as_percent_of_their_mean_size": 6.5}, "ωB97M-V in C-PCM against ωB97M-V": {"on_each_member's_sign": {"agree": 4, "disagree": 0}, "on_each_pair's_order": {"agree": 6, "disagree": 0}, "mean_difference": 8.75, "mean_absolute_difference_as_percent_of_the_mean_size": 11.3, "mean_absolute_difference_in_changes_between_members_as_percent_of_their_mean_size": 18.1}}}, {"quantity": "the path's highest free energy above the separate reactants at 25 °C, in kJ/mol", "methods_and_checks": ["Each cluster is a free molecule, whose name gives the bond that breaks after a dash, or as atoms 1 and 2 of its SMILES, and one step's rate isn't a film's etch rate. The functionals' values are def2-TZVPD single points by PySCF 2.15.1, in SMD water unless another continuum is named, on B3LYP-D4's structures, which a learned potential proposed, and with B3LYP-D4's vibrations. Any CCSD(T) is Psi4 1.11's DLPNO, with MP2's correction to the basis limit and ωB97M-V's solvation. The separate reactants are the cluster alone, and the etchant with its waters, each at 1 mol/L but for water, which is pure. Every method's barrier is along the path whose top is the lowest found by ωB97M-V, though it may start from a minimum beside that path, and every method's highest free energy is on that same path, which needn't be the lowest by the other methods. These calculations missed their check against measurements. ωB97M-V's barriers are 13 kJ/mol (17%) off on average for molecules in water, and order 49 of 53 clearly different pairs rightly, but its differences are about as far off as the measured ones are large. Against films' etch rates it's 27 kJ/mol (30%) off for Si, Ge and their compounds, and 44 (54%) too low for metals' oxides. It orders only 24 of 35 clear pairs of films rightly, and wrongly makes nitride faster than silica in dilute HF, and Ge slower than Si in H₂O₂."], "members": [{"member": "Si(OH)₃–OSiH₃", "ωB97M-V": 112.5, "PBE0-D3(BJ)": 109.2, "r²SCAN-D4": 100.1, "LC-ωPBE-D3(BJ)": 112.3, "CCSD(T)": 121.7, "ωB97M-V in C-PCM": 117.2}, {"member": "Si(OH)₂F–OSiH₃", "ωB97M-V": 80.7, "PBE0-D3(BJ)": 78.6, "r²SCAN-D4": 69.3, "LC-ωPBE-D3(BJ)": 80.1, "CCSD(T)": 91.4, "ωB97M-V in C-PCM": 86.7}, {"member": "Si(OH)F₂–OSiH₃", "ωB97M-V": 63.6, "PBE0-D3(BJ)": 66.8, "r²SCAN-D4": 57.5, "LC-ωPBE-D3(BJ)": 65.5, "CCSD(T)": 76.1, "ωB97M-V in C-PCM": 79.1}, {"member": "SiF₃–OSiH₃", "ωB97M-V": 53.3, "PBE0-D3(BJ)": 52.2, "r²SCAN-D4": 43.6, "LC-ωPBE-D3(BJ)": 52.3, "CCSD(T)": 66.1, "ωB97M-V in C-PCM": 62.1}], "agreement": {"margin": 4.0, "all methods": {"on_each_member's_sign": {"agree": 4, "disagree": 0}, "on_each_pair's_order": {"agree": 6, "disagree": 0}}, "PBE0-D3(BJ) against ωB97M-V": {"on_each_member's_sign": {"agree": 4, "disagree": 0}, "on_each_pair's_order": {"agree": 6, "disagree": 0}, "mean_difference": -0.825, "mean_absolute_difference_as_percent_of_the_mean_size": 3.1, "mean_absolute_difference_in_changes_between_members_as_percent_of_their_mean_size": 10.5}, "r²SCAN-D4 against ωB97M-V": {"on_each_member's_sign": {"agree": 4, "disagree": 0}, "on_each_pair's_order": {"agree": 6, "disagree": 0}, "mean_difference": -9.9, "mean_absolute_difference_as_percent_of_the_mean_size": 12.8, "mean_absolute_difference_in_changes_between_members_as_percent_of_their_mean_size": 10.6}, "LC-ωPBE-D3(BJ) against ωB97M-V": {"on_each_member's_sign": {"agree": 4, "disagree": 0}, "on_each_pair's_order": {"agree": 6, "disagree": 0}, "mean_difference": 0.025, "mean_absolute_difference_as_percent_of_the_mean_size": 1.2, "mean_absolute_difference_in_changes_between_members_as_percent_of_their_mean_size": 4.7}, "CCSD(T) against ωB97M-V": {"on_each_member's_sign": {"agree": 4, "disagree": 0}, "on_each_pair's_order": {"agree": 6, "disagree": 0}, "mean_difference": 11.3, "mean_absolute_difference_as_percent_of_the_mean_size": 14.6, "mean_absolute_difference_in_changes_between_members_as_percent_of_their_mean_size": 6.5}, "ωB97M-V in C-PCM against ωB97M-V": {"on_each_member's_sign": {"agree": 4, "disagree": 0}, "on_each_pair's_order": {"agree": 6, "disagree": 0}, "mean_difference": 8.75, "mean_absolute_difference_as_percent_of_the_mean_size": 11.3, "mean_absolute_difference_in_changes_between_members_as_percent_of_their_mean_size": 18.1}}}, {"quantity": "the free energy of the whole reaction with the neutral reagent, between separate molecules with no explicit water at 25 °C, in kJ/mol", "methods_and_checks": ["Each cluster is a free molecule, whose name gives the bond that breaks after a dash, or as atoms 1 and 2 of its SMILES, and one step's rate isn't a film's etch rate. The functionals' values are def2-TZVPD single points by PySCF 2.15.1, in SMD water unless another continuum is named, on B3LYP-D4's structures, which a learned potential proposed, and with B3LYP-D4's vibrations. Any CCSD(T) is Psi4 1.11's DLPNO, with MP2's correction to the basis limit and ωB97M-V's solvation. The separate reactants are the cluster alone, and the etchant with its waters, each at 1 mol/L but for water, which is pure.", "Against eight measured equilibria, ωB97M-V's net reactions are 28 kJ/mol (109%) too favourable for the four in which HF replaces a borate's OH, and 6 (47%) off on average for the rest."], "members": [{"member": "Si(OH)₃–OSiH₃", "ωB97M-V": 4.7, "PBE0-D3(BJ)": 5.0, "r²SCAN-D4": 3.9, "LC-ωPBE-D3(BJ)": 6.6, "CCSD(T)": 7.1, "ωB97M-V in C-PCM": 5.4}, {"member": "Si(OH)₂F–OSiH₃", "ωB97M-V": 3.5, "PBE0-D3(BJ)": 3.8, "r²SCAN-D4": 2.5, "LC-ωPBE-D3(BJ)": 5.3, "CCSD(T)": 6.0, "ωB97M-V in C-PCM": 4.3}, {"member": "Si(OH)F₂–OSiH₃", "ωB97M-V": 1.2, "PBE0-D3(BJ)": 1.5, "r²SCAN-D4": 0.1, "LC-ωPBE-D3(BJ)": 3.1, "CCSD(T)": 3.9, "ωB97M-V in C-PCM": 1.9}, {"member": "SiF₃–OSiH₃", "ωB97M-V": 1.5, "PBE0-D3(BJ)": 1.7, "r²SCAN-D4": 0.1, "LC-ωPBE-D3(BJ)": 3.7, "CCSD(T)": 4.0, "ωB97M-V in C-PCM": 2.2}], "agreement": {"margin": 4.0, "all methods": {"on_each_member's_sign": {"agree": 0, "disagree": 0, "too_close_to_tell": 4}, "on_each_pair's_order": {"agree": 0, "disagree": 0, "too_close_to_tell": 6}}, "PBE0-D3(BJ) against ωB97M-V": {"on_each_member's_sign": {"agree": 1, "disagree": 0, "too_close_to_tell": 3}, "on_each_pair's_order": {"agree": 0, "disagree": 0, "too_close_to_tell": 6}, "mean_difference": 0.275, "mean_absolute_difference_as_percent_of_the_mean_size": null, "mean_absolute_difference_in_changes_between_members_as_percent_of_their_mean_size": null}, "r²SCAN-D4 against ωB97M-V": {"on_each_member's_sign": {"agree": 0, "disagree": 0, "too_close_to_tell": 4}, "on_each_pair's_order": {"agree": 0, "disagree": 0, "too_close_to_tell": 6}, "mean_difference": -1.07, "mean_absolute_difference_as_percent_of_the_mean_size": null, "mean_absolute_difference_in_changes_between_members_as_percent_of_their_mean_size": null}, "LC-ωPBE-D3(BJ) against ωB97M-V": {"on_each_member's_sign": {"agree": 1, "disagree": 0, "too_close_to_tell": 3}, "on_each_pair's_order": {"agree": 0, "disagree": 0, "too_close_to_tell": 6}, "mean_difference": 1.95, "mean_absolute_difference_as_percent_of_the_mean_size": null, "mean_absolute_difference_in_changes_between_members_as_percent_of_their_mean_size": null}, "CCSD(T) against ωB97M-V": {"on_each_member's_sign": {"agree": 1, "disagree": 0, "too_close_to_tell": 3}, "on_each_pair's_order": {"agree": 0, "disagree": 0, "too_close_to_tell": 6}, "mean_difference": 2.52, "mean_absolute_difference_as_percent_of_the_mean_size": null, "mean_absolute_difference_in_changes_between_members_as_percent_of_their_mean_size": null}, "ωB97M-V in C-PCM against ωB97M-V": {"on_each_member's_sign": {"agree": 1, "disagree": 0, "too_close_to_tell": 3}, "on_each_pair's_order": {"agree": 0, "disagree": 0, "too_close_to_tell": 6}, "mean_difference": 0.725, "mean_absolute_difference_as_percent_of_the_mean_size": null, "mean_absolute_difference_in_changes_between_members_as_percent_of_their_mean_size": null}}}]}